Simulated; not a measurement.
{"formula": "SnP2Se6", "space_group": "R3", "property": "lattice thermal conductivity", "of": {"temperature_K": 600}, "method": {"name": "the phonons' Boltzmann equation with three-phonon, four-phonon and isotope scattering, and wave-like tunnelling between branches, on forces from r²SCAN+rVV10", "program": "The DFT code, phono3py 4.13 and FourPhonon 1.3, with our own scripts for the force constants", "known_error": "In our test of r²SCAN+rVV10 near 300 K on 14 crystals of layers or chains, and none of molecules, it was typically a factor of 1.4 from the measured value, and mostly too high."}, "notes": ["The crystal is taken as perfectly ordered, and any mixing of its elements on one kind of site, as in a solid solution, would usually lower the conductivity, and greatly if their masses differ widely.", "The conductivity is a mean over directions, for the perfect lattice as it is at 0 K, whether or not that survives to this temperature.", "The force constants were fitted to the forces in 158 randomly displaced supercells, with Born charges found by perturbation theory with r²SCAN.", "Across weak bonds the value is the least sure: in three layered crystals, other random supercells moved it by 11 to 24%, and the ratio of the best direction to the worst by up to 37%.", "The strongest bonds set the cubic forces' share, which says little of a loosely held atom.", "The carriers' medians are weighted by the heat that each mode carries, and that of the free path needn't be the product of the other two. These medians follow whichever modes still carry the heat, so more scattering can raise them.", "The carriers' speed along a direction is only its part that way, and the figures that name no direction are of the mean.", "Branches are counted from the lowest at each wavevector.", "The phonons' mesh has 1,089 wavevectors, and a listed mode's share of the heat is that of all its equivalent wavevectors together. The modes nearest Γ also stand for the longer waves that the mesh misses, so their shares, and those of the lowest frequencies, depend on the mesh.", "Tunnelling between branches is in the conductivity, and is left out of the shares of the heat and of the medians.", "An element's sites are numbered in the order in which the structure lists them.", "Wavevectors q are in the reciprocal axes of the conventional cell.", "The values leave out spin–orbit coupling."], "caution": "The crystal's structure or ground state is in some doubt; see the notes after the results.", "structure": {"cell": {"a": 6.359, "c": 20.079}, "sites": [["Sn", "3a", 0, 0, 0], ["P", "3a", 0, 0, 0.2758], ["P", "3a", 0, 0, 0.3876], ["Se", "9b", 0.0018, 0.6614, 0.5796], ["Se", "9b", 0.0036, 0.3362, 0.0852]], "relaxed_in": "r²SCAN+rVV10", "starting_structure": "a calculated one, made by putting other elements into a structure from the Materials Project or the Crystallography Open Database and relaxing it with the learned potential PET-OMat"}, "values": {"conductivity_W_per_m_K": 1.1, "conductivity_by_axis_W_per_m_K": {"a": 1.4, "b": 1.4, "c": 0.42}, "isotopically_pure_conductivity_W_per_m_K": 1.1, "conductivity_in_100_nm_grains_W_per_m_K": 0.87, "conductivity_by_axis_within_one_100_nm_grain_W_per_m_K": {"a": 1.1, "b": 1.1, "c": 0.33}, "frequency_below_which_heat_is_carried_in_100_nm_grains_cm-1": {"50%": 36, "90%": 96}, "percent_of_heat_by_the_lowest_three_branches_in_100_nm_grains": 83, "lattice_thermal_diffusivity_mm2_per_s": 0.71, "isochoric_heat_capacity_MJ_per_m3_K": 1.55, "heat_carriers": {"median_free_path_nm": 22, "median_speed_km_per_s": 1.9, "median_lifetime_ps": 9.6, "percent_of_heat_capacity_that_carries_half_the_heat": 0.76}, "heat_carriers_along_the_best_direction": {"median_speed_km_per_s": 1.6, "median_lifetime_ps": 9.4, "percent_of_heat_capacity_that_carries_half_the_heat": 0.49}, "heat_carriers_along_the_worst_direction": {"median_speed_km_per_s": 1.1, "median_lifetime_ps": 13, "percent_of_heat_capacity_that_carries_half_the_heat": 0.2}, "frequency_below_which_heat_is_carried_cm-1": {"50%": 32, "90%": 79}, "percent_of_heat_by_frequency_cm-1": {"0 to 20": 19, "20 to 40": 48, "40 to 60": 21, "60 to 80": 3, "80 to 100": 2, "100 to 120": 4, "over 120": 3}, "percent_of_heat_by_branch": {"1": 23, "2": 26, "3": 38, "4": 1, "5": 1, "6": 2, "7 to 27": 10}, "modes_that_carry_the_most_heat": [{"branch": 3, "at": "q = (1/11, 0, 0)", "equivalent_wavevectors": 6, "frequency_cm-1": 21, "speed_km_per_s": 3.8, "lifetime_ps": 28, "percent_of_heat": 6.8}, {"branch": 3, "at": "q = (1/11, 0, 1/3)", "equivalent_wavevectors": 6, "frequency_cm-1": 23, "speed_km_per_s": 3.5, "lifetime_ps": 18, "percent_of_heat": 3.4}, {"branch": 2, "at": "q = (1/11, 0, 0)", "equivalent_wavevectors": 6, "frequency_cm-1": 13, "speed_km_per_s": 2.3, "lifetime_ps": 36, "percent_of_heat": 3.3}, {"branch": 3, "at": "q = (0, 1/11, 1/3)", "equivalent_wavevectors": 6, "frequency_cm-1": 23, "speed_km_per_s": 3.5, "lifetime_ps": 16, "percent_of_heat": 3.1}, {"branch": 3, "at": "q = (1/11, 1/11, 0)", "equivalent_wavevectors": 6, "frequency_cm-1": 36, "speed_km_per_s": 3.4, "lifetime_ps": 14, "percent_of_heat": 2.1}, {"branch": 3, "at": "q = (1/11, 1/11, 1/3)", "equivalent_wavevectors": 6, "frequency_cm-1": 36, "speed_km_per_s": 3.2, "lifetime_ps": 14, "percent_of_heat": 1.9}, {"branch": 1, "at": "q = (0, 1/11, 1/3)", "equivalent_wavevectors": 6, "frequency_cm-1": 14, "speed_km_per_s": 2.0, "lifetime_ps": 29, "percent_of_heat": 1.9}, {"branch": 1, "at": "q = (1/11, 0, 1/3)", "equivalent_wavevectors": 6, "frequency_cm-1": 14, "speed_km_per_s": 1.9, "lifetime_ps": 29, "percent_of_heat": 1.7}], "heat_capacity_weighted_anharmonic_linewidth_percent_of_frequency": 3.7, "cubic_forces_at_classical_thermal_displacements_percent_of_harmonic": 24, "four_phonon_percent_of_heat_carrying_phonons_scattering": 12, "tunnelling_percent_of_conductivity": 10}, "ground_state": {"method": "r²SCAN+rVV10", "program": "dft", "energy_above_hull_meV_per_atom": 0, "magnetic_order": "none"}, "notes_on_the_results": {"notes": ["The conductivity would be 17% higher without four-phonon scattering, and 1% lower in the relaxation-time approximation.", "Our own correction for the longest sound waves, which phono3py's mesh samples poorly, gives 11% of the conductivity.", "The grains' walls are taken to scatter every phonon. The conductivity in grains includes 0.11 W/(m K) of tunnelling, which was calculated again with the walls' scattering added to the modes' widths. The values by axis within one grain include tunnelling.", "Tunnelling isn't calculated again for the mean values without four-phonon scattering and with one isotope of each element, but is held at 0.11 W/(m K).", "By the fitted force constants, the lowest optical mode at Γ is 60 cm⁻¹, with 97% of its kinetic energy on Se (50% on Se2 and 47% on Se1); and the lowest mode of the waves that double the cell, at q = (0, 0, 3/2), is 23 cm⁻¹, moving the atoms mostly perpendicular to c, with 69% of its kinetic energy on Se (35% on Se2 and 34% on Se1) and 21% on Sn. Under 40 cm⁻¹ the fit can be off by tens of cm⁻¹, and can hide a weak instability. A mode can be low because its atoms are heavy, so these shares needn't show which atom is held most loosely.", "A separate calculation of its harmonic spectrum, by frozen waves, found no imaginary mode at its own wavevectors.", "The remaining notes are on the crystal's structure and ground state.", "At its size, the gap in r²SCAN+rVV10 is typically 20 to 40% too narrow, by our tests, and can be under half the real one."]}, "run_times": {"this_property": ["Drawing of randomly displaced supercells: 2 s on 4 vCPUs (AMD EPYC).", "r²SCAN+rVV10 single point, 156 runs: from 7 s (27 atoms, 12 k-points) to 29 s (45 atoms, 18 k-points) on 16 vCPUs (AMD EPYC), summing to 34 min.", "r²SCAN+rVV10 single point, 6 runs (27 atoms, 9 k-points): 22 to 27 s each on 4 vCPUs (AMD EPYC), summing to 2.4 min.", "r²SCAN DFPT permittivity and Born charges with their ground state (9 atoms, 100 k-points, further k-points of its own for the field's response): 49 s on 16 vCPUs (AMD EPYC).", "phono3py and FourPhonon, phonon Boltzmann transport with three-phonon scattering and randomly sampled four-phonon processes, after a fit of force constants to given forces (9 atoms, 1,089 three-phonon q-points): 4.0 min on 16 vCPUs (AMD EPYC).", "Together these used 11 vCPU-hours."]}}